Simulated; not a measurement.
{"formula": "Y5Te5S2", "space_group": "C2/m", "property": "Bader charges", "method": {"name": "r²SCAN+rVV10, with Bader's analysis of the density", "program": "our DFT code", "known_error": "In our tests on over 100 crystals, our DFT code's and VASP's mean charges of an element differed by 0.01 e in the median, and by about 0.3 e at most, in perchlorates, where our DFT code's match a calculation with all the electrons."}, "notes": ["Sites are numbered by element in the order of the structure's list, and are given only where an element's atoms differ by 0.05 e or more.", "A Bader charge is not an oxidation state: in a salt it's usually smaller, and in an alloy it also counts how the atoms share the space.", "Our own script averages the atoms' charges, and gives any maximum of the density on a bond between two like atoms of a non-metal or metalloid to those atoms.", "Electrons between the atoms, as in an electride, count as an atom's unless the density has a maximum there.", "The values leave out spin–orbit coupling."], "structure": {"cell": {"a": 13.942, "b": 4.163, "c": 12.41, "beta": 105.97}, "sites": [["Y", "2a", 0, 0, 0], ["Y", "4i", 0.1058, 0, 0.3999], ["Y", "4i", 0.3245, 0, 0.198], ["Te", "2d", 0, 0.5, 0.5], ["Te", "4i", 0.249, 0, 0.6445], ["Te", "4i", 0.3356, 0, 0.9456], ["S", "4i", 0.0393, 0, 0.7936]], "relaxed_in": "r²SCAN+rVV10", "starting_structure": "a calculated one from the Alexandria database"}, "values": {"mean_charges_e": {"Y": 1.87, "Te": -1.3, "S": -1.41}, "charges_of_unlike_sites_e": {"Y1": 1.86, "Y2": 1.82, "Y3": 1.91, "Te1": -1.34, "Te2": -1.32, "Te3": -1.26}, "mean_basin_volumes_Å3": {"Y": 16.2, "Te": 40.4, "S": 31.6}}, "ground_state": {"method": "r²SCAN+rVV10", "program": "our DFT code", "energy_above_hull_meV_per_atom": 49, "magnetic_order": "none"}, "run_times": {"this_property": ["Our DFT code, r²SCAN+rVV10 single point with Bader charges (12 atoms, 288 k-points): 37 s on 16 vCPUs (Intel Xeon)."]}}